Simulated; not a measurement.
{"formula": "Cr2Te2ICl", "space_group": "Pmm2", "property": "Bader charges", "method": {"name": "r²SCAN+rVV10, with Bader's analysis of the density", "program": "our DFT code", "known_error": "In our tests on over 100 crystals, our DFT code's and VASP's mean charges of an element differed by 0.01 e in the median, and by about 0.3 e at most, in perchlorates, where our DFT code's match a calculation with all the electrons."}, "notes": ["Sites are numbered by element in the order of the structure's list, and are given only where an element's atoms differ by 0.05 e or more.", "A Bader charge is not an oxidation state: in a salt it's usually smaller, and in an alloy it also counts how the atoms share the space.", "Our own script averages the atoms' charges, and gives any maximum of the density on a bond between two like atoms of a non-metal or metalloid to those atoms.", "Electrons between the atoms, as in an electride, count as an atom's unless the density has a maximum there.", "The values leave out spin–orbit coupling.", "The remaining notes are on the crystal's structure and ground state.", "Without a U, r²SCAN+rVV10 can turn an insulating oxide or halide with moments into a metal.", "r²SCAN+rVV10 can give a metal moments that are too large, or that the real one lacks, and can choose the wrong order.", "r²SCAN's large moments on Cr made several metals' volumes over 5% too large in our tests."], "caution": "The crystal's structure or ground state is in some doubt; see the notes after the results.", "structure": {"cell": {"a": 3.778, "b": 5.461, "c": 7.938}, "sites": [["Cr", "1a", 0, 0, 0], ["Cr", "1d", 0.5, 0.5, 0.2994], ["Te", "1b", 0, 0.5, 0.0551], ["Te", "1c", 0.5, 0, 0.2472], ["I", "1b", 0, 0.5, 0.5429], ["Cl", "1c", 0.5, 0, 0.8077]], "relaxed_in": "r²SCAN+rVV10", "starting_structure": "a calculated one, made by putting other elements into a structure from the Materials Project or the Crystallography Open Database and relaxing it with the learned potential PET-OMat"}, "values": {"mean_charges_e": {"Cr": 1.14, "Te": -0.58, "I": -0.44, "Cl": -0.67}, "charges_of_unlike_sites_e": {"Cr1": 1.2, "Cr2": 1.08}, "mean_basin_volumes_Å3": {"Cr": 11.8, "Te": 33.7, "I": 42.7, "Cl": 30.1}}, "ground_state": {"method": "r²SCAN+rVV10", "program": "our DFT code", "energy_above_hull_meV_per_atom": 37, "magnetic_order": "ferromagnetic", "kind_of_order_is_decided_in_this_method": false}, "notes_on_the_results": {"notes": ["The remaining notes are on the crystal's structure and ground state.", "The crystal's relaxation moved far from the starting structure.", "The magnetic order is undecided, since the lowest states are too close to rank with confidence."]}, "run_times": {"this_property": ["Our DFT code, r²SCAN+rVV10 single point with Bader charges (6 atoms, 560 k-points, spin-polarised): 45 s on 16 vCPUs (AMD EPYC)."]}}